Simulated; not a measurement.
{"formula": "CaCe2Se4", "space_group": "I-42d", "property": "effective masses", "method": {"name": "r²SCAN+rVV10 without spin–orbit coupling or phonons, as the bare bands' conductivity masses, averaged over each edge's carriers at 300 K", "program": "The DFT code and BoltzTraP2 26.3.1"}, "notes": ["A carrier's mass is the harmonic mean over directions.", "The distance to the next band is the least at one k-point, among the states within 0.1 eV of the edge.", "The masses are averaged over magnetic domains.", "The moments are held in their order, which a real crystal may have lost at 300 K. Another order, even of nearly the same energy, can halve or double a heavy mass.", "Values are capped at 50 mₑ. A heavier mass is only rough, and the interpolation's noise can make it far too light.", "The remaining notes are on the crystal's structure and ground state.", "r²SCAN leaves the 4f electron of trivalent Ce at the Fermi level, which can make an insulator a metal. A partly filled 4f shell has several states in r²SCAN, and a calculation can end in one that is up to 0.1 eV per atom above the lowest.", "r²SCAN+rVV10 can choose the wrong magnetic order, or give one to a crystal that really has none."], "caution": "Some of these results are doubtful; see the notes after them.", "values": {"electron_mass_mₑ": "over 50", "electron_masses_by_direction_mₑ": {"in the ab plane": "over 50", "along c": "over 50"}, "electron_density_of_states_mass_mₑ": 26, "effective_density_of_conduction_states_at_300_K_per_cm3": 3.4e+21, "distance_to_the_next_conduction_band_of_its_spin_eV": 0.0, "hole_mass_mₑ": "over 50", "hole_masses_by_direction_mₑ": {"in the ab plane": "over 50", "along c": "over 50"}, "hole_density_of_states_mass_mₑ": 26, "effective_density_of_valence_states_at_300_K_per_cm3": 3.4e+21, "distance_to_the_next_valence_band_of_its_spin_eV": 0.0}, "structure": {"cell": {"a": 8.924, "c": 8.986}, "sites": [["Ca", "4a", 0, 0, 0], ["Ce", "8d", 0.3724, 0.25, 0.125], ["Se", "16e", 0.0726, 0.1796, 0.304]], "relaxed_in": "r²SCAN+rVV10", "starting_structure": "a calculated one, made by putting other elements into a structure from the Materials Project or the Crystallography Open Database and relaxing it with the learned potential PET-OMat"}, "ground_state": {"method": "r²SCAN+rVV10", "program": "dft", "energy_above_hull_meV_per_atom": 0, "magnetic_order": "antiferromagnetic", "kind_of_order_is_decided_in_this_method": false}, "notes_on_the_results": {"notes": ["Electrons: 160 mₑ in the ab plane and 80 along c, with a harmonic mean of 120. Their density-of-states mass, with all bands and valleys, is 26.4 mₑ. At the edge's own wavevector, the next band of its spin lies 0.03 eV higher. Among the states within 0.1 eV of the edge, that vertical distance falls to zero.", "Holes: 220 mₑ in the ab plane and 210 along c, with a harmonic mean of 210. Their density-of-states mass, with all bands and valleys, is 26.5 mₑ. At the edge's own wavevector, the next band of its spin lies 0.01 eV lower. Among the states within 0.1 eV of the edge, that vertical distance falls to zero.", "The gap of these bands, 0.93 eV, is well under HSE06's, 2.61, so their edges may be other states than the real ones, or have other shapes.", "The conduction band may be cerium's 4f, which r²SCAN misplaces.", "The magnetic cell is twice as large as the crystal's primitive cell. That folds the bands, so the next band can be the same one, brought from another wavevector.", "The interpolation failed our checks on a uniform k-mesh of 96 points, so these masses are from one of 240, with any finer points near the band edges.", "The remaining notes are on the crystal's structure and ground state.", "The magnetic order is undecided, since the states that were compared may fill their orbitals differently.", "Beside the open 4f shell of trivalent Ce, the gap in r²SCAN+rVV10 usually opens at the 4f levels, and one of this size was typically a third of HSE06's in our tests."], "on_the_method": {"known_error": "We have no test on magnets or on bands as narrow as its electrons' and holes', whose masses depend strongly on the functional, and whose real carriers often hop as small polarons."}}, "run_times": {"this_property": ["r²SCAN+rVV10 single point with band energies, 10 runs (28 atoms, 63 k-points, spin-polarised): from 13 min (bands at 1 k-point) to 67 min (bands at 320 k-points) on 16 vCPUs, summing to 5.9 h.", "BoltzTraP2, band interpolation and Boltzmann transport, 2 runs (28 atoms, 38 bands): 5 s (35 irreducible k-points) and 7 s (162 irreducible k-points) on 4 vCPUs (AMD EPYC).", "Together these used 94 vCPU-hours."]}}